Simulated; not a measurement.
{"formula": "CuInZrSe3", "space_group": "Cmcm", "property": "point defect", "of": {"defect": "Al on Zr's site"}, "method": {"name": "HSE06 supercell at one k-point, with the atoms held where r²SCAN left them after a search in PBEsol, and corrected for its size", "program": "VASP 6.6.1, with our DFT code for the band gap and the permittivities, and pydefect 0.10.1 for the correction"}, "notes": ["Charges from +1 to −1 were calculated, in a supercell of 60 atoms whose images lie 10.1 Å apart. There, at one mean-value k-point, away from Γ, VASP relaxed eight defect structures with PBEsol, and then, with r²SCAN, the best at each charge that the defect held. A relaxation stops, often at its first step in the second functional, once it is predicted to gain under 4 meV more in the first or 8 meV in the second, and that gain is counted. One that runs out of steps may have up to 50 meV left. The size correction (after Kumagai and Oba) uses a static permittivity of 40 to 75 by axis, from our DFT code's perturbation theory with r²SCAN. That functional gives this crystal a direct gap of only 0.44 eV, so the permittivity is a rough one, from a coarse k-mesh that avoids the points of high symmetry.", "Only the nearest neighbours are listed, so longer bonds may be left out.", "A shallow level's depth isn't the hybrid's own, since the model takes its mass and permittivity from the study in r²SCAN.", "The remaining notes are on the crystal's structure and ground state.", "r²SCAN puts Cu's and Ag's filled d levels too high, so such a compound's gap is typically 0.6 to 1.1 eV too narrow, and can close."], "caution": "Some of these results are doubtful; see the notes after them.", "values": {"host_band_gap_eV": 0.79, "stable_charges": [0, -1], "transition_levels": [{"charges": "0/-1", "above_valence_band_eV": 0.0, "below_conduction_band_eV": 0.79, "kind": "shallow acceptor"}]}, "structure": {"cell": {"a": 3.845, "b": 14.425, "c": 10.137}, "sites": [["Cu", "4c", 0, 0.4647, 0.25], ["In", "4c", 0, 0.749, 0.25], ["Zr", "4a", 0, 0, 0], ["Se", "4c", 0, 0.0691, 0.25], ["Se", "8f", 0, 0.3716, 0.0532]], "relaxed_in": "r²SCAN", "starting_structure": "a calculated one from the Alexandria database"}, "ground_state": {"method": "r²SCAN", "program": "our DFT code", "energy_above_hull_meV_per_atom": 51, "magnetic_order": "none"}, "notes_on_the_results": {"notes": ["VASP then ran HSE06 on two of the defect's structures and on the perfect cell, with the atoms held. Those are the states that were stable in r²SCAN or might become so, and the hybrid hasn't tested any other charge. The valence-band top is the perfect cell's highest level, moved by r²SCAN's step from its k-point to the true top, and the gap of 0.8 eV is HSE06's by our DFT code.", "As the Fermi level rises through the gap, the defect's charge goes from 0 to −1. (0/−1) is shallow: no deeper state of its hole was found, and a hydrogen-like model with a calculated band mass of 0.28 free-electron masses binds it by under 0.01 eV. No positive state was found to be stable in the gap.", "Counting from the valence-band top, the study from r²SCAN's energies, in the same gap, has (0/−1) shallow, under 0.01 eV from the valence-band top by a hydrogen-like model.", "At a charge of −1, it has 6 Se at 2.59 to 2.62 Å and 4 Cu at 3.38 Å, where Zr had 6 Se at 2.72 Å and 4 Cu at 3.22 Å.", "In HSE06 some of the charge is in a band at a charge of 0, so that state is left out.", "These further numbers aren't settled. A state at a charge of 0 isn't counted, since some of the charge is in a band. If it is counted, then by HSE06's own states, at 0 and −1, (0/−1) lies 0.11 eV inside the valence band. The energy of so spread a hole depends on the cell. At its one k-point, the perfect crystal's highest filled level lies 0.22 eV below the valence-band top, and the hole gains up to 0.09 eV by exchange with itself."], "on_the_method": {"known_error": "Only two deep acceptors' levels were checked, which were 0.06 and 0.13 eV deeper than measured."}}, "run_times": {"this_property": ["Our DFT code, r²SCAN single point, 2 runs (12 atoms): 12 s (48 k-points) and 21 s (144 k-points) on 4 vCPUs (AMD EPYC).", "Our DFT code, HSE06 single point with band energies (12 atoms, 81 k-points, bands at 4 k-points): 4.2 min on 16 vCPUs (AMD EPYC).", "Our DFT code, HSE06 single point (12 atoms, 81 k-points): 1.8 min on 16 vCPUs (AMD EPYC).", "Our DFT code, r²SCAN single point with band energies (12 atoms, 80 k-points, bands at 4 k-points): 17 s on 4 vCPUs (AMD EPYC).", "Our DFT code, r²SCAN DFPT permittivity and Born charges with their ground state (12 atoms, 48 k-points): 4.4 min on 16 vCPUs (AMD EPYC).", "Our DFT code, r²SCAN DFPT Γ-point phonons with their ground state (12 atoms, 48 k-points): 22 min on 16 vCPUs (AMD EPYC).", "pydefect, finite-size charge corrections, 8 runs: 2 to 3 s each on 4 vCPUs (AMD EPYC), summing to 18 s.", "Its runs, timed or not, include those on the perfect crystal, and the semilocal search for the defect's structures."]}}